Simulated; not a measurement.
{"formula": "CaFe2Ge3", "space_group": "Cmcm", "property": "magnetocrystalline anisotropy and orbital moments", "method": {"name": "r²SCAN with spin–orbit coupling, in the projected form, by second variation, summed by tetrahedra, without the spins' canting", "program": "dft", "known_error": "On 20 ferromagnetic metals in our tests, given their measured structures and orders, it had the measured easy direction for 16 and the anisotropy constant within a factor of two for 10, but another order can reverse its sign. r²SCAN has no unique form for spins that can tilt. On 60 random magnets with small cells, in the DFT code but with smearing, older PAW data and coarser k-meshes, the spin–orbit part in its multicollinear form, which we trust less, differed from the projected form's by a median of 21%, and had the other sign for 6."}, "notes": ["The anisotropy is for 0 K, and includes the dipolar energy. We haven't tested the orbital moments against measurements.", "The remaining notes are on the crystal's structure and ground state.", "r²SCAN puts the magnetic metals Cr, Fe and Co too low in energy beside many of their compounds, so one that has been made can seem unstable, most of all where that element is among its competing phases.", "r²SCAN can give a metal moments that are too large, or that the real one lacks, and can choose the wrong order."], "structure": {"cell": {"a": 10.09, "b": 7.588, "c": 5.262}, "sites": [["Ca", "4c", 0, 0.1638, 0.25], ["Fe", "8e", 0.3013, 0, 0], ["Ge", "4c", 0, 0.5645, 0.25], ["Ge", "8g", 0.178, 0.7943, 0.25]], "relaxed_in": "r²SCAN", "starting_structure": "a calculated one from the Alexandria database"}, "values": {"anisotropy_constant_MJ_per_m3": 0.017, "anisotropy_energy_meV_per_magnetic_atom": 0.0054, "easy_axis": "a", "hard_axis": "b", "direction_is_clear_of_the_k_point_error": false, "orbital_moments_μB": {"spins along a": {"Fe": 0.059}, "spins along c": {"Fe": 0.061}}}, "ground_state": {"method": "r²SCAN", "program": "dft", "energy_above_hull_meV_per_atom": 167, "magnetic_order": "antiferromagnetic"}, "notes_on_the_results": {"notes": ["In the calculated order, spins are parallel out to 2.63 Å, and opposed in all of the Fe–Fe pairs at 3.93 Å and in all at 4.01 Å. The real crystal's pattern can be another.", "Spin–orbit coupling is added to the collinear state by second variation. In r²SCAN the spin moments within atomic spheres are Fe ±2.28 μB.", "The easiest direction comes out as a. Spins along c cost 0.0054 meV per magnetic atom more, and along b, the hardest, 0.0657. The barrier between the first two is K = 0.017 MJ/m³, to within about 0.086 from the k-points and how they are summed. K is too near its error, so which direction is easier isn't settled.", "In meV per magnetic atom, the energy along c less that along a is made of +0.039 from spin–orbit coupling in second variation with smearing, +0.013 from removing the smearing and −0.046 from the dipolar fields between the atoms (without a sample's shape). Half the change in each element's spin–orbit energy is Ca −0.004, Fe +0.007, Ge +0.033. That splits what two elements cause together equally between them, and would add up to the first part if second order were exact.", "Orbital moments are means over a site's atoms, projected on orthogonalised (Löwdin) atomic orbitals, in second variation, and positive where parallel to the atom's spin.", "The dipolar part is summed over the spin density of the run without spin–orbit coupling. It leaves out each atom's field on itself, taking an atom to be all the points that lie nearest to it.", "In its projected form, r²SCAN sees the spin density only along the direction that is being tested, so a tilt of the spins away from that direction has no exchange field. Symmetry lets the spins cant when they lie along some of these directions. The projected form leaves out the energy of that canting, which can exceed the whole anisotropy, and reverse its sign.", "The finest k-mesh has 5,832 points. The directions' energies are summed on it by tetrahedra, which have no smearing but converge more slowly with the k-mesh. The density, the spin and orbital moments and the elements' shares have a Gaussian smearing of 0.1 eV. The PAW data and the cutoff, of 561 eV, are the defaults of the DFT code."]}, "run_times": {"this_property": ["r²SCAN single point (12 atoms, 216 k-points, spin-polarised): 43 s on 8 vCPUs (Intel Xeon).", "NumPy and SciPy, dipolar sum over the spin density: 7 s on 8 vCPUs (Intel Xeon).", "r²SCAN single point with force-theorem magnetic anisotropy, continued from the converged state, 2 runs (12 atoms, 216 k-points, spin-polarised): 6.0 min (1,728-point k-mesh for the non-self-consistent bands) and 15 min (5,832-point k-mesh for the non-self-consistent bands) on 8 vCPUs (Intel Xeon).", "Together these used 2.9 vCPU-hours."]}}